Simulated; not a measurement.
{"formula": "LiSrBi", "space_group": "Pnma", "property": "refractive index and optical absorption", "method": {"name": "r²SCAN with spin–orbit coupling, by independent particles, with the shift that would give HSE06's gap without the coupling, and without excitons, local fields or phonons", "program": "dft", "known_error": "In our tests it missed 15 measured gaps of compounds of Tl, Pb or Bi by 0.4 eV on average, mostly too low, and eight refractive indices were 4% too high."}, "notes": ["Each transition is smeared by 0.1 eV, which limits how well an onset is placed.", "The remaining notes are on the crystal's structure and ground state.", "The ground state's two gaps alone don't show whether spin–orbit coupling has inverted the bands.", "Without spin–orbit coupling, the gap in r²SCAN+rVV10 of a compound of Pb, Bi or Po can be far wider than the real one, as it is in PbTe and Bi₂Te₃.", "With spin–orbit coupling a gap in r²SCAN+rVV10 is usually too narrow, unless the bands are inverted, so it needn't be nearer the real one than the gap without."], "caution": "Some of these results are doubtful; see the notes after them.", "structure": {"cell": {"a": 8.148, "b": 4.894, "c": 8.594}, "sites": [["Li", "4c", 0.1589, 0.25, 0.0753], ["Sr", "4c", 0.0038, 0.25, 0.7077], ["Bi", "4c", 0.276, 0.25, 0.4062]], "relaxed_in": "r²SCAN+rVV10", "starting_structure": "a calculated one from the Materials Project"}, "values": {"refractive_index_at_long_wavelengths": 3.25, "electronic_permittivity": 10.6, "refractive_index_at_589_nm": 3.82, "refractive_index_at_589_nm_by_polarisation": {"along a": 3.85, "along b": 3.66, "along c": 3.96}, "birefringence_at_long_wavelengths": 0.06, "birefringence_at_589_nm": 0.298, "abbe_number": null, "onset_of_direct_absorption_at_1_per_μm_eV": 0.99, "onset_above_band_gap_eV": 0.44, "onset_of_direct_absorption_at_10_per_μm_eV": 1.76, "direct_absorption_at_589_nm_per_μm": 20, "efficiency_of_an_ideal_solar_cell_0.5_μm_thick_by_direct_absorption_percent": 13.0}, "ground_state": {"method": "r²SCAN+rVV10", "program": "dft", "energy_above_hull_meV_per_atom": 0, "magnetic_order": "none"}, "notes_on_the_results": {"notes": ["Every transition is moved up by 0.11 eV, which without the coupling would make the least direct gap 1.05 eV, as in HSE06. The coupling narrows r²SCAN's least direct gap by 0.49 eV, to 0.44 eV, which the shift makes 0.55 eV. It narrows r²SCAN's band gap by 0.50 eV, and the same change turns the 1.05 eV in HSE06 into 0.55 eV.", "Direct absorption that is under 1 per μm, but can still matter in a thick piece, begins at the least direct gap of 0.55 eV.", "Some polarisation reaches 1 per μm at 0.93 eV, and at 1.26 eV all of them do, a spread of 0.33 eV. By axis, it is first reached at 0.93 eV along a, 1.03 eV along b and 1.26 eV along c.", "Up to 8 eV, the mean ε₂, smoothed, has peaks of 15 at 2.7 eV and 13 at 3.6 eV.", "Light of 589 nm lies above the direct gap, so the index there is the real part of a complex one, which we haven't tested and which can change fast with the wavelength. The mean index rises by 0.1407 from 656 to 486 nm, for an Abbe number of 20.1, which doesn't count, since the crystal absorbs at or near those wavelengths.", "Sunlight (AM1.5G) offers 64.8 mA/cm² above the band gap of 0.55 eV, of which a film 500 nm thick on a mirror, with no reflection at its front, absorbs 50.2. With only the radiative loss of a perfect absorber with that gap, a film's efficiency would be 13.0%.", "Without the coupling, by the same functional and shift, absorption would reach 1 per μm at 1.46 eV, which is 0.41 eV above its band gap of 1.05 eV; the spread between polarisations would be 0.30 eV; at 589 nm the absorption would be 10 per μm and the index 4.08; a film's efficiency would be 21.8%.", "The remaining notes are on the crystal's structure and ground state.", "Only estimates put some other structures of this formula higher, so one may still be lower. They rest partly on a stored DFT result in the DFT code's r²SCAN, shifted by a fit to the scale of the DFT code's r²SCAN+rVV10, and partly on a structure that a learned potential relaxed, and DFT didn't."]}, "run_times": {"this_property": ["r²SCAN single point, 2 runs (12 atoms): 11 s (45 k-points) and 28 s (128 k-points) on 4 vCPUs (Intel Xeon).", "r²SCAN single point with band energies (12 atoms, 72 k-points, bands at 87 k-points): 10 s on 16 vCPUs (AMD EPYC).", "r²SCAN single point with band energies (12 atoms, 72 k-points, bands at 4 k-points): 13 s on 4 vCPUs (AMD EPYC).", "HSE06 single point with band energies (12 atoms, 54 k-points, bands at 2 k-points): 25 s on 16 vCPUs (AMD EPYC).", "r²SCAN+SOC single point with band energies (12 atoms, 54 k-points, with a search for the band edges over many further k-points): 16 s on 16 vCPUs (AMD EPYC).", "r²SCAN+SOC ground state and band symmetries (12 atoms, 96 k-points): 81 s on 16 vCPUs (AMD EPYC).", "r²SCAN+SOC single point with independent-particle optics (12 atoms, 72 k-points, 1,944-point k-mesh for the optics, 162 empty bands): 22 min on 32 vCPUs (AMD EPYC).", "r²SCAN single point with independent-particle optics (12 atoms, 72 k-points, 1,944-point k-mesh for the optics, 81 empty bands): 2.6 min on 16 vCPUs (AMD EPYC).", "r²SCAN single point with independent-particle optics (12 atoms, 90 k-points, 81 empty bands): 8.7 min on 4 vCPUs (AMD EPYC).", "Together these used 14 vCPU-hours."]}}